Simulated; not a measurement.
{"formula": "Sr2RhAgN", "space_group": "P4/mmm", "property": "electric field gradients and quadrupole couplings", "method": {"name": "r²SCAN", "program": "dft", "known_error": "In our tests on 74 crystals, 83 quadrupole couplings of various elements lay typically 10% from the measured ones, and within 25% four times in five, though small ones can be far off."}, "notes": ["The gradients are for atoms at rest. Vzz is the tensor's principal value of largest size. A coupling is the size of eQVzz/h, for the isotope's tabulated quadrupole moment Q (Stone, IAEA, INDC(NDS)-0833, 2021)."], "caution": "Some of these results are doubtful; see the notes after them.", "structure": {"cell": {"a": 5.413, "c": 3.795}, "sites": [["Sr", "2e", 0, 0.5, 0.5], ["Rh", "1a", 0, 0, 0], ["Ag", "1c", 0.5, 0.5, 0], ["N", "1b", 0, 0, 0.5]], "relaxed_in": "r²SCAN", "starting_structure": "a calculated one from the Open Quantum Materials Database"}, "values": {"sites": {"Sr": {"Vzz_1e21_V_per_m2": -10.3, "asymmetry": 0.19, "isotope": "87Sr", "quadrupole_coupling_size_MHz": 75.7, "highest_NQR_line_MHz": 12.6}, "Rh": {"Vzz_1e21_V_per_m2": -14.7, "asymmetry": 0.0}, "Ag": {"Vzz_1e21_V_per_m2": -3.53, "asymmetry": 0.0}, "N": {"Vzz_1e21_V_per_m2": -3.81, "asymmetry": 0.0, "Vzz_axis": "along c (towards a neighbouring Rh)", "isotope": "14N", "quadrupole_coupling_size_MHz": 1.88, "highest_NQR_line_MHz": 1.41}}}, "ground_state": {"method": "r²SCAN", "program": "dft", "energy_above_hull_meV_per_atom": 0, "magnetic_order": "none"}, "notes_on_the_results": {"notes": ["By Löwdin's projections, N's p orbital along the axis of Vzz holds 1.44 electrons, and the two across it 1.34 each on average. These counts move charge from anions to cations, so they compare only between sites with like neighbours, and to about 0.03 electron. In our tests an imbalance of under 0.2 electron followed the gradient poorly.", "At Sr, Rh and Ag, a coarser mesh of k-points may change the gradient by up to a quarter, or by 0.04 × 10²¹ V/m² where it is small."]}, "run_times": {"this_property": ["r²SCAN single point with electric field gradients, 2 runs (5 atoms): 17 s (1,584 k-points) and 32 s (3,564 k-points) on 4 vCPUs (AMD EPYC).", "r²SCAN single point (5 atoms, 784 k-points): 12 s on 4 vCPUs (AMD EPYC).", "Together these used 4.1 vCPU-minutes."]}}